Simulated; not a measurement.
{"formula": "CsRb3H4", "space_group": "I4/mmm", "property": "relaxed structure and formation energy", "method": {"name": "r²SCAN+rVV10", "program": "dft"}, "notes": ["A learned potential took the relaxation's first steps, and DFT finished it. No distortion of lower symmetry was looked for, except any that an order of spins or orbitals brings, so the crystal may be unstable against one.", "The hull is built from a list of measured and predicted phases of these elements, in the same method. Most of those were relaxed by a learned potential and then loosely by DFT, which in a few left the potential's cell as it was.", "The formation energy leaves out zero-point energy, which matters with so much hydrogen.", "A label such as Rb1 counts that element's sites, in the structure's order.", "The formation energy is relative to bcc Cs, bcc Rb and H₂ molecules.", "Our list of phases has no other structure of this formula, so none was compared.", "The gap in r²SCAN+rVV10 is typically 20 to 30% too narrow, by our tests."], "values": {"formation_energy_eV_per_atom": -0.275, "energy_above_hull_meV_per_atom": 10, "cohesive_energy_eV_per_atom": 1.85, "band_gap_eV": 2.74, "gap_is_direct": true, "least_direct_gap_eV": 2.74, "density_g_per_cm3": 2.96, "volume_Å3_per_atom": 27.62, "magnetic_order": "none", "dimensions_of_bonding": 3, "is_polar": false, "nearest_neighbours_Å": {"Rb–H": 2.89, "Cs–H": 3.03}, "neighbours": {"Cs": "6 H (4 at 3.03 and 2 at 3.14 Å) [CsH₆ octahedron]", "Rb1": "6 H (2 at 2.89 and 4 at 3.03 Å) [RbH₆ octahedron]", "Rb2": "6 H (2 at 3.02 and 4 at 3.03 Å) [RbH₆ octahedron]", "H1": "4 Rb (2 at 3.02 and 2 at 3.03 Å) and 2 Cs at 3.03 Å", "H2": "5 Rb (1 at 2.89 and 4 at 3.03 Å) and 1 Cs at 3.14 Å"}, "lowest_mixture_of_other_formulas": [{"formula": "RbH", "space_group": "Fm-3m", "share_of_atoms": 0.75, "formation_energy_eV_per_atom": -0.279, "structure_is_from": "the Materials Project"}, {"formula": "CsH", "space_group": "Pm-3m", "share_of_atoms": 0.25, "formation_energy_eV_per_atom": -0.3, "structure_is_from": "the Materials Project"}], "energy_above_that_mixture_meV_per_atom": 10}, "structure": {"cell": {"a": 6.053, "c": 12.063}, "sites": [["Cs", "2a", 0, 0, 0], ["Rb", "2b", 0, 0, 0.5], ["Rb", "4d", 0, 0.5, 0.25], ["H", "4c", 0, 0.5, 0], ["H", "4e", 0, 0, 0.2601]], "relaxed_in": "r²SCAN+rVV10", "before_relaxation": {"source": "a calculated one from the Alexandria database", "space_group": "I4/mmm", "cell": {"a": 6.106, "c": 12.175}, "sites": [["Cs", "2a", 0, 0, 0], ["Rb", "2b", 0, 0, 0.5], ["Rb", "4d", 0, 0.5, 0.25], ["H", "4c", 0, 0.5, 0], ["H", "4e", 0, 0, 0.2594]]}}, "notes_on_the_results": {"notes": ["The CsH in the mixture lies 7 meV per atom below a measured form, which is in space group Fm-3m (COD 9008622).", "The relaxed crystal is itself among the listed phases, one from Alexandria.", "No moments survive from a start with parallel spins.", "The band gap is direct, at the zone-boundary point k = (0.5, 0.5, 0). Here k is in the reciprocal axes of the conventional cell."], "on_the_method": {"known_error": "On compounds with a large volume per atom in our tests, it missed measured formation enthalpies by 0.06 eV per atom and volumes by 1.7% on average. Its competing phases and elements may have used any of our builds. Put on one zero, their energies agreed within 0.13 meV per atom in nine of ten, but about one magnetic run in fifty ended in another state."}}, "run_times": {"relaxation_and_ground_state": ["The learned potential PET-MAD, first guess at the structure, which DFT may not use (8 atoms): 15 s on 4 vCPUs (AMD EPYC).", "r²SCAN+rVV10 single point, 2 runs (8 atoms): 9 s (200 k-points) and 11 s (75 k-points, spin-polarised) on 4 vCPUs (Intel Xeon).", "r²SCAN+rVV10 relaxation (8 atoms, 75 k-points, 4 steps): 16 s on 4 vCPUs (Intel Xeon).", "r²SCAN+rVV10 single point with band energies, 3 runs (8 atoms, 75 k-points): from 8 s (bands at 13 k-points) to 18 s (bands at 51 k-points) on 4 vCPUs (Intel Xeon), summing to 40 s.", "Together these used 6.1 vCPU-minutes."]}}